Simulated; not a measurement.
{"formula": "SrNi2(AsO4)2·2H2O", "space_group": "C2/m", "property": "orbital make-up of the electronic states", "method": {"name": "r²SCAN+U (U = 2.4 eV on Ni), with Löwdin's projections of the states", "program": "our DFT code", "known_error": "In our tests on eleven compounds of Cr to Ni, VASP's U, which acts on other orbitals than our DFT code's, gave the d states 1 to 9 points more of the valence edge, in one made the lowest empty state another band's, and moved the d states' centre up by up to 0.4 eV and the anion's p down by up to 0.6 in the five where those were compared, while another choice of orbitals often changes a share by 10 to 60% of itself."}, "notes": ["Our DFT code projects the states on free atoms' orbitals, made orthogonal by Löwdin's method, and our own script averages over energy, so counts and shares are approximate.", "A shell's centre is the mean energy of the middle 80% of its filled states, over all its element's atoms, and its marks are the means around their 10% and 90% points. Its count includes its share of the bonds, so a formally empty shell has one too.", "What a shell has below the lowest energy that is counted, as in the 2s bands of N, O and F, is left out, so its count can be short.", "Energies are from the valence-band top, and states are counted down to −12 eV, or −17 for As 4s. A shell may have gaps between its marks, so its centre is a mean and needn't be a level. Weight in a distant band can pull a mark far out, and the centre too.", "The U lowers the filled states of the shell that it acts on and raises the empty ones, so these figures depend on its size.", "The shares of the highest filled and the lowest empty state are means over any states that are degenerate with them. Those within 0.3 eV can differ, since a flatter band nearby can outweigh that state.", "The empty d shell of Sr is projected on for the shares, and not for the counts.", "The d shell of Sr is wide enough to take in part of the neighbours' states, so its weight in the filled states can be too high.", "The remaining notes are on the crystal's structure and ground state.", "In our tests on oxides of divalent Mn or Ni, the gap in r²SCAN with a U was mostly too narrow, by up to 1.8 eV.", "r²SCAN+U can choose the wrong magnetic order, or give one to a crystal that really has none."], "caution": "Some of these results are doubtful; see the notes after them.", "structure": {"cell": {"a": 9.218, "b": 6.164, "c": 7.544, "beta": 114.37}, "sites": [["Sr", "2a", 0, 0, 0], ["Ni", "4f", 0.25, 0.25, 0.5], ["H", "4i", 0.0779, 0, 0.6312], ["H", "4i", 0.2502, 0, 0.7855], ["As", "4i", 0.416, 0, 0.2248], ["O", "4i", 0.1848, 0, 0.6363], ["O", "4i", 0.2832, 0, 0.9928], ["O", "4i", 0.2992, 0, 0.3525], ["O", "8j", 0.029, 0.2721, 0.2738]], "relaxed_in": "r²SCAN+U (U = 2.4 eV on Ni)", "starting_structure": "a calculated one from the Open Quantum Materials Database"}, "values": {"filled_shells": {"Ni 3d": {"electrons_per_atom": 8.2, "centre_eV": -2.38, "lower_mark_eV": -5.1, "upper_mark_eV": -0.8}, "H 1s": {"electrons_per_atom": 0.4, "centre_eV": -7.88, "lower_mark_eV": -9.1, "upper_mark_eV": -4.8}, "As 4s": {"electrons_per_atom": 0.5, "centre_eV": -8.69, "lower_mark_eV": -9.2, "upper_mark_eV": -6.3}, "As 4p": {"electrons_per_atom": 1.2, "centre_eV": -4.83, "lower_mark_eV": -6.2, "upper_mark_eV": -2.6}, "O 2p": {"electrons_per_atom": 5.1, "centre_eV": -3.13, "lower_mark_eV": -7.3, "upper_mark_eV": -0.8}}, "shares_within_0.3_eV_of_the_valence_band_top_percent": {"O 2p": 74, "Ni 3d": 23, "Sr 4d": 1, "the rest": 2}, "shares_within_0.3_eV_of_the_conduction_band_bottom_percent": {"Ni 3d": 17, "As 4s": 15, "O 2p": 14, "H 1s": 5, "As 4p": 1, "the rest": 48}, "shares_of_the_highest_filled_state_percent": {"O 2p": 74, "Ni 3d": 24, "the rest": 2}, "shares_of_the_lowest_empty_state_percent": {"As 4s": 17, "O 2p": 12, "H 1s": 6, "Ni 3d": 2, "the rest": 62}}, "ground_state": {"method": "r²SCAN+U", "program": "our DFT code", "energy_above_hull_meV_per_atom": 0, "magnetic_order": "antiferromagnetic"}, "notes_on_the_results": {"notes": ["The rest of the states lies in shells that aren't named, such as most elements' outer s, or in no orbital, as between the atoms. At the conduction-band bottom it is so large that the named shells are a poor description. Most metals' empty p shells aren't projected on, so their neighbours' counts and shares take in part of that weight."]}, "run_times": {"this_property": ["Our DFT code, r²SCAN+U single point with density of states, 2 runs (38 atoms, 48 k-points, 504-point k-mesh for the density of states, spin-polarised): 4.9 to 5.6 min each on 16 vCPUs (Intel Xeon).", "Of these, the runs added for the analysis of the shells (methods run: r²SCAN+U) used 78 vCPU-minutes.", "Of these, the runs added for the analysis of the band edges (methods run: r²SCAN+U) used 90 vCPU-minutes.", "A calculation may also rest on runs that weren't added for it."]}}